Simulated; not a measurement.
{"formula": "GaBi", "space_group": "P4/nmm", "property": "one free layer's structure and bands, and the energy to peel it off the crystal", "method": {"name": "r²SCAN+rVV10", "program": "dft", "known_error": "In our tests its exfoliation energies lay within the wide scatter of measurements for three crystals and 35% under the one measurement for a fourth, and of gapless layers only graphene has been compared, whose work function it put 0.3 eV too low."}, "notes": ["Energies are for each Å² that the layer has in the crystal.", "The layer's values leave out spin–orbit coupling.", "The layer was relaxed with about 14 Å of vacuum between its images, keeping its symmetry, and wasn't tested for distortions or unstable vibrations. Its cell is converged to about 0.3% by its stress, with any steps made between relaxations in fixed cells.", "The space group and the ground state are the bulk crystal's, as are the sizes of the errors in the later notes, though their warnings about the method hold for the layer too."], "caution": "Some of these results are doubtful; see the notes after them.", "values": {"exfoliation_energy_meV_per_Å2": 26.4, "exfoliation_energy_meV_per_atom": 128, "layer_band_gap_eV": 0.0, "layer_states_at_fermi_level_per_eV_per_atom": 0.27, "layer_work_function_eV": 3.97, "layer_magnetic_order": "none", "layer_thickness_between_outermost_nuclei_Å": 3.71, "layer_strain_when_freed_percent": -3.1, "layer_spacing_in_the_crystal_Å": 5.7, "shortest_contact_between_layers_Å": 3.72}, "structure": {"free_layer": {"layer_group_in_its_standard_setting": "p4/nmm", "cell": {"a": 4.27, "b": 4.27, "gamma": 90.0}, "columns": ["element", "x", "y", "height_Å"], "atoms": [["Ga", 0.0, 0.5, 0.0], ["Ga", 0.5, 0.0, 0.0], ["Bi", 0.5, 0.5, -1.857], ["Bi", 0.0, 0.0, 1.857]], "relaxed_in": "r²SCAN+rVV10"}, "bulk_crystal": {"origin_choice": 2, "cell": {"a": 4.405, "c": 5.702}, "sites": [["Ga", "2a", 0.75, 0.25, 0], ["Bi", "2c", 0.25, 0.25, 0.3224]], "relaxed_in": "r²SCAN+rVV10", "starting_structure": "a calculated one from the Alexandria database"}}, "ground_state": {"method": "r²SCAN+rVV10", "program": "dft", "energy_above_hull_meV_per_atom": 77, "magnetic_order": "none"}, "notes_on_the_results": {"notes": ["The shortest contact between the crystal's layers is Bi–Bi, which may be partly a chemical bond, unlike those in the van der Waals crystals of our tests.", "The remaining notes are on the crystal's structure and ground state.", "Another structure of this formula, one from the Materials Project in space group F-43m, lies 73 meV per atom below the crystal.", "Spin–orbit coupling takes the ground state's density of states at the Fermi level from 0.31 to 0.21 per eV per atom."]}, "run_times": {"this_property": ["r²SCAN+rVV10 single point, 3 runs (4 atoms): from 10 s (169 k-points, cell with vacuum) to 14 s (2,028 k-points) on 4 vCPUs (AMD EPYC), summing to 36 s.", "r²SCAN+rVV10 single point (4 atoms, 2,028 k-points): 13 s on 16 vCPUs (AMD EPYC).", "r²SCAN+rVV10 relaxation in a fixed cell, 4 runs (4 atoms, 169 k-points, cell with vacuum, 4 steps): 15 to 19 s each on 4 vCPUs, summing to 69 s.", "r²SCAN+rVV10 single point with band energies, 3 runs (4 atoms, 169 k-points, cell with vacuum): from 10 s (bands at 34 k-points) to 35 s (bands at 100 k-points) on 4 vCPUs (AMD EPYC), summing to 57 s.", "r²SCAN+rVV10 single point with band energies (4 atoms, 169 k-points, bands at 242 k-points, cell with vacuum): 11 s on 16 vCPUs (AMD EPYC).", "Together these used 17 vCPU-minutes."]}}